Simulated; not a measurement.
{"property": "core-level binding energies and their shifts (XPS)", "surface": "α-cristobalite SiO₂(101) with 4.9 single silanols per nm²", "species": "What this step leaves on the surface.", "step": "Oxidant's insertion, on α-cristobalite SiO₂(101) with 4.9 single silanols per nm²: first AlMe₂Cl monomer binds at O–H and loses Me as CH₄; and in this step O₃ enters a C–H bond of the grafted group's Me", "equation": "O–AlMeCl* + O₃ → O–AlCl(CH₂–OOOH)*", "notation": "A star marks what is bound to the surface. The atoms before a grafted atom count the surface's hydrogens that its ligands have taken, and it may be bonded to more. Me is methyl.", "molecules": ["AlMe₂Cl, chlorodimethylaluminium (DMAC)", "O₃, ozone"], "structure_from": "r²SCAN+rVV10 in our DFT code relaxed it, after a search with a learned potential. In that functional the step's energy is -2.33 eV, where a negative one is downhill. That doesn't show that the step occurs, and the product may have lower forms.", "series": ["Core levels after a step on several surfaces: first AlMe₂Cl monomer binds at X–H and loses Me as CH₄; and in this step O₃ enters a C–H bond of the grafted group's Me, changing the surface", "Core levels after a step on α-cristobalite SiO₂(101) with 4.9 single silanols per nm²: first a precursor of Al binds at O–H and loses Me as CH₄; and in this step O₃ enters a C–H bond of the grafted group's Me, changing the rest of the precursor"], "slab": "The slab was cut from the bulk crystal, with two sheets of tetrahedra. Its lowest layers are held at the bulk's places, and their cut bonds are capped with H. Its top was annealed with the learned potential PET-MAD-S 1.6, and r²SCAN+rVV10 then chose among several forms. Here its cell has 67 O, 32 Si, 18 H, Al, C and Cl in all, on 1.63 nm², which makes 0.61 of the added species per nm².", "definition": "A binding energy is the energy that takes one electron out of that atom's core shell, with the other electrons relaxed and the nuclei held, as in the main line of an X-ray photoelectron spectrum (XPS). It counts from the clean face's vacuum level, with the substrate's own lines held where they are on the clean face, as spectra are aligned in practice. A measured spectrum counts from the sample's Fermi level, and so lies several eV lower, so it's the distances between the lines here, the substrate's included, that compare with one. A shift is this line less the other, so that a positive one is a higher binding energy. Its initial-state part is the change in the depth of the shell's Kohn–Sham level without a hole, and its final-state part is the rest, which is negative where the hole is better screened. Satellites, multiplets and vibrations are left out.", "method": "Plane-wave PAW DFT in VASP 6.6.1, in r²SCAN, HSE06 and PBEsol, all on that one structure, with a cutoff of 450 eV, real-space projectors, Gaussian smearing of 0.05 eV, the Γ point, and the Coulomb kernel cut off across the vacuum. The PAW files are O, Si_GW, H, Al_GW, C and Cl_GW. Each energy is the difference of two self-consistent total energies, with and without the hole (ΔSCF). The hole is spherical and has no spin, and the rest of the core is frozen. The runs have no spin. The electron leaves the slab. Our own classical correction turns the thin slab, with a hole in every cell, into a thick solid with one hole. It treats the hole as a charge in a layered dielectric (after Komsa and Pasquarello, Phys. Rev. Lett. 110, 095505, 2013), whose permittivity is the slab's own answer to a field in r²SCAN. With a hole the bands' fillings are held, with few or no empty bands, so VASP's warnings of too few bands and of their order are expected. The energy is minimised until a step gains under 3 meV, or for at most 16 steps (twice, if those still gain over 30), in PBEsol from the ground state's orbitals, and then in each other functional from the last one's. That aims at the state which grows out of the ground state, though where the hole pulls an empty level down, electrons can drift into it. Charges are Bader's, from critic2, and count the hole's own. They're only a rough guide to a shift, since a hole makes its atom's basin swell, and the border between two atoms of one element moves easily. So a species' gain of Bader electrons overstates what the hole draws from the slab, most of all where its atom is bonded to the surface. A bond here is a distance within about 0.4 Å of the sum of two covalent radii. For H that is 0.3 Å, so a line's fragment may be named without an H that bridges to the surface.", "scale": "The calculation gives only differences, so each functional is made to match one measured line of each element, which no shift depends on: Al 2p3/2 at 72.7 eV from the Fermi level in aluminium (as given by Preobrajenski et al., 2021), with HSE06 made to match r²SCAN on AlCl3 gas instead; Cl 2p3/2 at 207.39 eV in HCl gas (as given by Beach, 1985); O 1s at 539.9 eV in H2O gas (as given by Ozaki et al., 2016); C 1s at 290.84 eV in CH4 gas (as given by Wang and Chong, 2025); Si 2p3/2 at 107.1 eV in SiH4 gas (our estimate from the 107.3 eV that Ozaki et al., 2016 give for Si 2p, which we take for the doublet's centre). ", "known_errors": "Our lab check was on OH, water and small molecules on oxides, half of them on TiO₂. r²SCAN missed 14 measured shifts between two lines of one element in one sample by 0.30 eV on average, or 11% of their mean size (HSE06 by 0.31 eV and PBEsol by 0.29 eV), and by 1.1 at most, and had the right sign in 14 of the 14 of 0.2 eV or more. It missed 4 distances between lines of unlike elements by 0.34 eV on average, or 0.16% (HSE06 by 0.26 eV and PBEsol by 0.53 eV), and by 0.5 at most. That met our own marks. It had no case like this one, with such a species on this sort of substrate, so these values' errors may be larger. The scale of Al is set in a metallic crystal, and carries over to other materials less well. On such scales r²SCAN's binding energies of gases were off from measurements by -0.1 to +0.1 eV for Sn, -1.2 to -0.3 eV for Ti, -1.1 to -0.3 eV for Cr, +0.3 to +0.4 eV for Fe and +0.2 to +0.9 eV for Co (at most 0.3%), and no other element was tested. A distance between such a line and another element's has that error too, and shifts between like compounds should be surer. On the molecules by which we chose the PAW files, r²SCAN's shifts differed on average from those of all-electron PySCF, whose whole core relaxes, by 0.15 eV for Al (6%; 6 molecules; 0.09 eV in the final-state part alone), 0.09 eV for Cl (3%; 7 molecules; 0.03 eV in the final-state part alone), 0.03 eV for O (2%; 8 molecules; 0.05 eV in the final-state part alone), 0.05 eV for C (1%; 10 molecules; 0.03 eV in the final-state part alone) and 0.18 eV for Si (7%; 6 molecules; 0.11 eV in the final-state part alone). In tests on a few insulators and semiconductors, a line moved by 0.03 eV on average and 0.16 at most with the holes twice as far apart, at the same coverage (21 holes, in PBEsol); by 0.03 eV on average and 0.10 at most with a thicker slab (9 holes, in PBEsol); by 0.01 eV on average and 0.08 at most with a finer k-mesh (15 holes, in PBEsol); by 0.03 eV on average and 0.13 at most with a cutoff of 600 eV and exact projectors (9 holes, in r²SCAN). Between our thin slabs of one compound, the distance of the substrate's own lines from each other varies by up to about 0.4 eV (0.7 in SrTiO₃). No shift of a surface species from a free molecule was checked against measurements, and such a one also has the error of the face's vacuum level. The lines are for this coverage, and include the field of the species in the other cells. In three PBEsol tests outside metals, a quarter of the coverage moved a line by 0.14 to 0.37 eV, or 14 to 27% of the species' change to the vacuum level. A line also depends on its structure: bonds 0.02 Å shorter moved one molecule's Hf 4f by 0.22 eV.", "substrate": {"about": "Its own lines are of a hole on one atom near the clean slab's middle, which is only 4 Å under its outermost atoms, moved by their initial-state shifts to the mean of that element's atoms there.", "binding_energy_eV": {"Si 2p3/2": {"r²SCAN": 108.64, "HSE06": 108.69, "PBEsol": 108.4}, "O 1s": {"r²SCAN": 537.97, "HSE06": 537.95, "PBEsol": 537.94}}, "electronic_permittivity_in_the_slab's_middle_in_r²SCAN": 2.2, "change_of_the_vacuum_level_from_the_clean_face's_in_r²SCAN_eV": 0.1}, "lines": [{"line": "Al 2p3/2", "atom": "Al1", "which_is": "Al in CH3AlClO3, bonded to C and Cl, and to 2 O of the surface", "atoms_like_it_with_itself": 1, "bond_lengths_ang": {"C": [2.0], "Cl": [2.15], "surface O": [1.73, 1.87]}, "height_over_the_clean_face's_outermost_heavy_atom_ang": 0.9, "binding_energy_eV": {"r²SCAN": 80.23, "HSE06": 80.21, "PBEsol": 80.04}, "shifts": [{"from": "free AlMe2Cl's Al bonded to 2 C and Cl", "eV": {"r²SCAN": -0.22, "HSE06": -0.23, "PBEsol": -0.33}, "initial-state_part_in_r²SCAN_eV": 0.54, "final-state_part_in_r²SCAN_eV": -0.76}], "in_r²SCAN": {"bader_charge_without_and_with_the_hole_e": [2.41, 2.67], "species'_gain_of_bader_electrons_with_the_hole": 0.25, "correction_for_the_hole's_images_already_included_eV": 2.17}}, {"line": "Cl 2p3/2", "atom": "Cl2", "which_is": "Cl in CH3AlClO3, bonded to Al", "atoms_like_it_with_itself": 1, "bond_lengths_ang": {"Al": [2.15]}, "hydrogen_bonds": ["accepted from O, 2.17 Å from the H"], "height_over_the_clean_face's_outermost_heavy_atom_ang": 1.9, "binding_energy_eV": {"r²SCAN": 204.92, "HSE06": 204.91, "PBEsol": 204.94}, "shifts": [{"from": "free AlMe2Cl's Cl bonded to Al", "eV": {"r²SCAN": -0.44, "HSE06": -0.42, "PBEsol": -0.43}, "initial-state_part_in_r²SCAN_eV": 0.22, "final-state_part_in_r²SCAN_eV": -0.66}], "in_r²SCAN": {"bader_charge_without_and_with_the_hole_e": [-0.8, 0.03], "species'_gain_of_bader_electrons_with_the_hole": 0.11, "correction_for_the_hole's_images_already_included_eV": 2.24}}, {"line": "O 1s", "atom": "O3", "which_is": "O in CH3AlClO3, bonded to H and O", "atoms_like_it_with_itself": 1, "bond_lengths_ang": {"H": [0.98], "O": [1.47]}, "hydrogen_bonds": ["accepted from O, 1.49 Å from the H", "donated to O, 2.05 Å from the H"], "height_over_the_clean_face's_outermost_heavy_atom_ang": 1.3, "doubt": "Its energy was slow to settle, probably as electrons drifted into a level that the hole pulls down. So every functional's value may include some or all of that transfer, and a measured line may be split, or lie higher. ", "binding_energy_eV": {"r²SCAN": 539.45, "HSE06": 539.67, "PBEsol": 539.37}, "shifts": [{"from": "the substrate's own line", "eV": {"r²SCAN": 1.48, "HSE06": 1.72, "PBEsol": 1.43}, "initial-state_part_in_r²SCAN_eV": 2.14, "final-state_part_in_r²SCAN_eV": -0.66}, {"from": "free O3's O bonded to O", "eV": {"r²SCAN": -2.3, "HSE06": -2.09, "PBEsol": -2.4}, "initial-state_part_in_r²SCAN_eV": -0.44, "final-state_part_in_r²SCAN_eV": -1.86}], "in_r²SCAN": {"bader_charge_without_and_with_the_hole_e": [-0.77, -0.54], "species'_gain_of_bader_electrons_with_the_hole": 0.14, "correction_for_the_hole's_images_already_included_eV": 2.22}}, {"line": "C 1s", "atom": "C4", "which_is": "C in CH3AlClO3, bonded to 2 H, O and Al", "atoms_like_it_with_itself": 1, "bond_lengths_ang": {"H": [1.09, 1.1], "O": [1.46], "Al": [2.0]}, "height_over_the_clean_face's_outermost_heavy_atom_ang": 2.1, "binding_energy_eV": {"r²SCAN": 291.03, "HSE06": 291.13, "PBEsol": 291.1}, "shifts": [{"from": "free AlMe2Cl's C bonded to 3 H and Al", "eV": {"r²SCAN": 1.13, "HSE06": 1.19, "PBEsol": 1.11}, "initial-state_part_in_r²SCAN_eV": 1.9, "final-state_part_in_r²SCAN_eV": -0.77}], "in_r²SCAN": {"bader_charge_without_and_with_the_hole_e": [-0.21, -0.82], "species'_gain_of_bader_electrons_with_the_hole": 0.11, "correction_for_the_hole's_images_already_included_eV": 2.26}}, {"line": "O 1s", "atom": "O5", "which_is": "O in CH3AlClO3, bonded to O and C", "atoms_like_it_with_itself": 1, "bond_lengths_ang": {"O": [1.41], "C": [1.46]}, "hydrogen_bonds": ["accepted from O, 1.88 Å from the H"], "height_over_the_clean_face's_outermost_heavy_atom_ang": 2.1, "binding_energy_eV": {"r²SCAN": 539.9, "HSE06": 539.98, "PBEsol": 539.99}, "shifts": [{"from": "the substrate's own line", "eV": {"r²SCAN": 1.92, "HSE06": 2.03, "PBEsol": 2.05}, "initial-state_part_in_r²SCAN_eV": 2.26, "final-state_part_in_r²SCAN_eV": -0.34}, {"from": "free O3's O bonded to O", "eV": {"r²SCAN": -1.85, "HSE06": -1.77, "PBEsol": -1.78}, "initial-state_part_in_r²SCAN_eV": -0.32, "final-state_part_in_r²SCAN_eV": -1.53}], "in_r²SCAN": {"bader_charge_without_and_with_the_hole_e": [-0.54, -0.3], "species'_gain_of_bader_electrons_with_the_hole": 0.12, "correction_for_the_hole's_images_already_included_eV": 2.25}}, {"line": "O 1s", "atom": "O6", "which_is": "O in CH3AlClO3, bonded to 2 O", "atoms_like_it_with_itself": 1, "bond_lengths_ang": {"O": [1.41, 1.47]}, "height_over_the_clean_face's_outermost_heavy_atom_ang": 2.4, "doubt": "Its energy was slow to settle, probably as electrons drifted into a level that the hole pulls down. So every functional's value may include some or all of that transfer, and a measured line may be split, or lie higher. ", "binding_energy_eV": {"r²SCAN": 541.01, "HSE06": 541.29, "PBEsol": 540.99}, "shifts": [{"from": "the substrate's own line", "eV": {"r²SCAN": 3.03, "HSE06": 3.34, "PBEsol": 3.05}, "initial-state_part_in_r²SCAN_eV": 3.44, "final-state_part_in_r²SCAN_eV": -0.41}, {"from": "free O3's O bonded to 2 O", "eV": {"r²SCAN": -6.29, "HSE06": -6.24, "PBEsol": -6.26}, "initial-state_part_in_r²SCAN_eV": -4.16, "final-state_part_in_r²SCAN_eV": -2.13}], "in_r²SCAN": {"bader_charge_without_and_with_the_hole_e": [-0.03, 0.06], "species'_gain_of_bader_electrons_with_the_hole": 0.14, "correction_for_the_hole's_images_already_included_eV": 2.24}}, {"line": "O 1s", "atom": "O7", "which_is": "surface O bonded to H and Si, and to Al of the species", "atoms_like_it_with_itself": 1, "bond_lengths_ang": {"H": [1.03], "Si": [1.67], "species Al": [1.87]}, "hydrogen_bonds": ["donated to O, 1.49 Å from the H"], "height_over_the_clean_face's_outermost_heavy_atom_ang": 0.0, "binding_energy_eV": {"r²SCAN": 539.38, "HSE06": 539.39, "PBEsol": 539.29}, "shifts": [{"from": "the substrate's own line", "eV": {"r²SCAN": 1.41, "HSE06": 1.43, "PBEsol": 1.35}, "initial-state_part_in_r²SCAN_eV": 1.29, "final-state_part_in_r²SCAN_eV": 0.12}], "in_r²SCAN": {"bader_charge_without_and_with_the_hole_e": [-1.58, -0.91], "correction_for_the_hole's_images_already_included_eV": 2.08}}, {"line": "O 1s", "atom": "O8", "which_is": "surface O bonded to Si, and to Al of the species", "atoms_like_it_with_itself": 1, "bond_lengths_ang": {"Si": [1.6], "species Al": [1.73]}, "height_over_the_clean_face's_outermost_heavy_atom_ang": -0.3, "binding_energy_eV": {"r²SCAN": 536.99, "HSE06": 536.95, "PBEsol": 537.0}, "shifts": [{"from": "the substrate's own line", "eV": {"r²SCAN": -0.98, "HSE06": -1.0, "PBEsol": -0.94}, "initial-state_part_in_r²SCAN_eV": -0.85, "final-state_part_in_r²SCAN_eV": -0.13}], "in_r²SCAN": {"bader_charge_without_and_with_the_hole_e": [-1.63, -0.89], "correction_for_the_hole's_images_already_included_eV": 2.04}}], "agreement_of_the_functionals": {"shifts_whose_sign_they_agree_on": 11, "shifts_whose_sign_they_disagree_on": 0, "their_mean_span": "0.14 eV, or 7% of the shifts' mean size"}, "clean_face's_top_atoms'_binding_energies_in_r²SCAN_eV": ["O bonded to H and Si, 0.3 Å deep: 538.52", "O bonded to 2 Si, 1.3 Å deep: 538.13", "O bonded to 2 Si, 1.9 Å deep: 538.04", "O bonded to 2 Si, 2.9 Å deep: 537.98"], "structure": {"about": "In Å, with z along the outward normal. The atoms with lines are numbered, and the rest of the species and the slab's nearest atoms follow.", "cell_ang": [[12.857, 0.0, 0.0], [-2.052, 12.692, 0.0], [0.0, 0.0, 22.0]], "atoms": ["Al1 0.00 0.00 0.00", "Cl2 -0.26 1.85 1.06", "O3 3.30 -1.17 0.44", "C4 0.26 -1.53 1.26", "O5 1.42 -2.41 1.20", "O6 2.60 -1.74 1.60", "O7 1.65 0.21 -0.86", "O8 -1.27 -0.20 -1.15", "H 0.14 -1.24 2.31", "H 3.78 -1.94 0.06", "H -0.54 -2.26 1.06", "H 2.37 -0.37 -0.41", "Si -1.73 -0.75 -2.57", "Si 2.00 0.93 -2.32", "H 1.67 -3.27 -0.45", "O 5.42 -2.86 -0.76", "H -1.56 2.97 -0.26", "O 2.06 -3.09 -1.32", "O 0.67 1.78 -2.63", "O -0.96 -2.16 -2.84", "O -1.29 0.33 -3.72", "O 2.21 -0.24 -3.40", "H 5.52 -3.81 -0.65", "O 3.29 1.88 -2.18", "O -3.31 -1.08 -2.77", "O 4.40 -1.38 -2.62", "Si 5.73 -2.24 -2.24", "O -2.19 3.48 -0.80", "Si -0.53 1.75 -3.73"]}, "run_times": ["the ground state of a slab in VASP, in PBEsol and then r²SCAN and then HSE06, with its answer to a field (120 atoms): 1,328 s on 16 vCPUs (Intel Xeon).", "a core hole of a slab in VASP, in PBEsol and then r²SCAN and then HSE06, 8 runs (120 atoms): 676 to 1,282 s each on 16 vCPUs (AMD EPYC, Intel Xeon)."]}